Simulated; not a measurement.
{"material": "amorphous Mg₀.₉B₀.₁O₁.₀₅ on GaN", "family": "amorphous insulators on GaN and silicon carbide", "design": {"channel": "GaN", "host": "Mg", "guest": "B", "share": 0.1, "nitrogen": 0}, "what": "one cell of amorphous Mg₀.₉B₀.₁O₁.₀₅", "formula": "Mg58B6O67", "method": "Quenched from the melt with the learned potential PET-MAD, which also gave the vibrations, and relaxed with its cell in r²SCAN (our DFT code). The gap with vibrations is from one snapshot, so its difference from the gap at rest is noisy. A gap is at Γ. It passes over one filled level for every 20 anions, and up to as many empty ones that are spread over fewer than ten atoms. The optical permittivity is from r²SCAN in VASP.", "check_against_measurements": {"summary": "Barriers for holes were compared with 18 photoemission values from three groups, mostly of simple oxides on GaN. A change of insulator within one group's values was 0.63 eV off, against 1.03 eV for predicting no change, but among the metal oxides alone it was hardly better than predicting no change. Barriers for electrons failed the same check (1.6 eV off, no better than no change), and oxynitrides, the interface's own dipole and the other properties are unchecked.", "properties": {"barrier for holes": {"bar": "missed, with an error in a change of 0.63 eV, where 0.5 was allowed and predicting no change gives 1.03", "least_change_taken_as_resolved": "0.65 eV"}}, "failed": {"barrier for electrons": "an error in a change of 1.63 eV, against a bar of 0.50 and 1.60 for predicting no change"}}, "known_limit": "Against 12 measured cases on GaN and SiC, ten of this method's conduction edges were within about 0.8 eV, as often high as low. MgO's was about 3 eV too low, and that of an oxide of Al and Ti 1.5 eV too high. So a change in the barrier for electrons between insulators was no better than predicting none.", "caveats": ["By our own rule, a cell is partly crystallised if its cations' strongest Bragg peak is over half a perfect crystal's. Glassy ones have 0.15 to 0.4 of it, and some lie between.", "The hybrid's gaps of these glasses can miss those of real films by about 2 eV either way. Silica's is 9.9 eV against a measured 8.9 (Afanas'ev and Stesmans, 2000), and MgO's barriers on GaN are 2.3 eV for holes and 0.1 for electrons, against a measured 1.2 and 2.8 (Supardan and colleagues, 2019)."], "quench_ps": 13.8, "partly_crystallised": false, "density_g_cm3": 2.759, "optical_permittivity_zz": 2.773, "gap_ev": {"r2scan": 3.576, "hse06": 4.545, "dielectric_dependent_pbe0": 6.319, "dielectric_dependent_pbe0_with_vibrations": 6.095}, "cations": {"B": {"anions_around": 3.0, "median_bond_angstrom": 1.374}, "Mg": {"anions_around": 4.414, "median_bond_angstrom": 2.006}}, "largest_force_left_ev_angstrom": 0.046, "structure_from_learned_potential": {"lattice_angstrom": [[11.559, 0.0, 0.0], [0.0, 11.559, 0.0], [0.0, 0.0, 11.559]], "sites_fractional": [["Mg", 0.206, 0.4858, 0.0458], ["Mg", 0.5044, 0.129, 0.1307], ["Mg", 0.1195, 0.297, 0.8908], ["O", 0.1796, 0.5271, 0.4649], ["O", 0.4015, 0.091, 0.6817], ["B", 0.4867, 0.3509, 0.7318], ["Mg", 0.3605, 0.659, 0.7193], ["B", 0.7467, 0.5201, 0.9726], ["Mg", 0.0939, 0.5627, 0.8153], ["O", 0.6544, 0.6611, 0.661], ["O", 0.9047, 0.9022, 0.0161], ["Mg", 0.2745, 0.6963, 0.4695], ["O", 0.8, 0.6038, 0.0389], ["O", 0.749, 0.8115, 0.2043], ["O", 0.7395, 0.2022, 0.8782], ["O", 0.7917, 0.3151, 0.328], ["O", 0.233, 0.1991, 0.8148], ["O", 0.0545, 0.7539, 0.505], ["Mg", 0.4294, 0.823, 0.1534], ["Mg", 0.1536, 0.3529, 0.4669], ["B", 0.4773, 0.8296, 0.8913], ["O", 0.3887, 0.121, 0.0061], ["Mg", 0.6799, 0.9677, 0.173], ["O", 0.1633, 0.3086, 0.0585], ["O", 0.9359, 0.878, 0.377], ["Mg", 0.0117, 0.8319, 0.9018], ["Mg", 0.6601, 0.2079, 0.3301], ["O", 0.0482, 0.7744, 0.1841], ["O", 0.4181, 0.0065, 0.4501], ["Mg", 0.6564, 0.8045, 0.7394], ["O", 0.1594, 0.9268, 0.9446], ["Mg", 0.5961, 0.5556, 0.7695], ["O", 0.6828, 0.0409, 0.0096], ["Mg", 0.5271, 0.8967, 0.3856], ["Mg", 0.977, 0.6433, 0.082], ["Mg", 0.1002, 0.1543, 0.3113], ["Mg", 0.7706, 0.1478, 0.6804], ["Mg", 0.6597, 0.3556, 0.5463], ["O", 0.4179, 0.8122, 0.7877], ["O", 0.4277, 0.4571, 0.3326], ["Mg", 0.1182, 0.9213, 0.2591], ["Mg", 0.015, 0.1359, 0.5642], ["O", 0.302, 0.2866, 0.4905], ["O", 0.0147, 0.0465, 0.1912], ["Mg", 0.2104, 0.7268, 0.1768], ["Mg", 0.3579, 0.457, 0.5081], ["O", 0.3678, 0.1849, 0.2317], ["O", 0.4056, 0.8533, 0.9832], ["O", 0.671, 0.5067, 0.2274], ["Mg", 0.3896, 0.1513, 0.8412], ["Mg", 0.7423, 0.3548, 0.1599], ["Mg", 0.9102, 0.8745, 0.1876], ["O", 0.2748, 0.906, 0.1759], ["B", 0.9505, 0.7881, 0.4547], ["Mg", 0.8689, 0.6384, 0.824], ["Mg", 0.1345, 0.81, 0.655], ["O", 0.2811, 0.8397, 0.5743], ["Mg", 0.0345, 0.3512, 0.1489], ["O", 0.9679, 0.376, 0.8532], ["O", 0.4023, 0.6123, 0.5599], ["Mg", 0.8824, 0.9338, 0.7244], ["O", 0.1587, 0.0788, 0.6213], ["O", 0.508, 0.6694, 0.1376], ["Mg", 0.317, 0.2622, 0.0886], ["O", 0.7541, 0.0707, 0.2805], ["O", 0.5141, 0.9631, 0.2179], ["Mg", 0.8429, 0.0219, 0.4319], ["O", 0.191, 0.0282, 0.362], ["Mg", 0.647, 0.3384, 0.8746], ["B", 0.6415, 0.9724, 0.5591], ["O", 0.9555, 0.1506, 0.4034], ["Mg", 0.1238, 0.0547, 0.7947], ["Mg", 0.9341, 0.3809, 0.6914], ["O", 0.0692, 0.5206, 0.1535], ["O", 0.8788, 0.0428, 0.6019], ["O", 0.7512, 0.0133, 0.8164], ["Mg", 0.4101, 0.2882, 0.3579], ["O", 0.6445, 0.0864, 0.5868], ["O", 0.1993, 0.4541, 0.8768], ["O", 0.5965, 0.3905, 0.7069], ["O", 0.0401, 0.9038, 0.7521], ["Mg", 0.2491, 0.7725, 0.9089], ["Mg", 0.7722, 0.4831, 0.3567], ["O", 0.0853, 0.3269, 0.3131], ["O", 0.5789, 0.8948, 0.6225], ["O", 0.8518, 0.7259, 0.483], ["O", 0.689, 0.9335, 0.4562], ["O", 0.8074, 0.2991, 0.607], ["Mg", 0.2666, 0.212, 0.6484], ["Mg", 0.3447, 0.0269, 0.2897], ["O", 0.0115, 0.1379, 0.8993], ["O", 0.3878, 0.427, 0.0543], ["Mg", 0.8842, 0.1657, 0.2405], ["Mg", 0.4143, 0.9203, 0.6532], ["Mg", 0.075, 0.5028, 0.3195], ["Mg", 0.7557, 0.8817, 0.9378], ["O", 0.8888, 0.2764, 0.1096], ["O", 0.5941, 0.8184, 0.8988], ["Mg", 0.2946, 0.9823, 0.0267], ["Mg", 0.4864, 0.1349, 0.5424], ["Mg", 0.4211, 0.5966, 0.0141], ["O", 0.5531, 0.2589, 0.4511], ["O", 0.0413, 0.3088, 0.5786], ["Mg", 0.5662, 0.6344, 0.5208], ["O", 0.0074, 0.6654, 0.9181], ["Mg", 0.022, 0.0294, 0.0237], ["O", 0.8168, 0.796, 0.798], ["Mg", 0.25, 0.9941, 0.5097], ["Mg", 0.0297, 0.5821, 0.5345], ["O", 0.2631, 0.6555, 0.0345], ["Mg", 0.5191, 0.4223, 0.1837], ["Mg", 0.7361, 0.7889, 0.3758], ["O", 0.4821, 0.2973, 0.8411], ["O", 0.3884, 0.3759, 0.6769], ["Mg", 0.8961, 0.2534, 0.9412], ["O", 0.934, 0.4987, 0.4191], ["O", 0.3165, 0.713, 0.3073], ["Mg", 0.4588, 0.6232, 0.2994], ["O", 0.5724, 0.7312, 0.3815], ["Mg", 0.796, 0.6, 0.5843], ["Mg", 0.3574, 0.4205, 0.8687], ["Mg", 0.6774, 0.6586, 0.1548], ["O", 0.6843, 0.5123, 0.493], ["O", 0.4473, 0.5683, 0.8448], ["B", 0.721, 0.0861, 0.906], ["O", 0.5928, 0.2646, 0.1819], ["O", 0.693, 0.4222, 0.0117], ["O", 0.1987, 0.6904, 0.7607], ["O", 0.9411, 0.5612, 0.6797], ["O", 0.7383, 0.5338, 0.8543], ["Mg", 0.9144, 0.316, 0.4495]]}, "structure_after_r2scan": {"lattice_angstrom": [[11.704, -0.265, 0.014], [-0.265, 11.248, -0.157], [0.014, -0.157, 11.651]], "sites_fractional": [["Mg", 0.2117, 0.485, 0.0473], ["Mg", 0.4932, 0.1239, 0.1317], ["Mg", 0.121, 0.2993, 0.8907], ["O", 0.1605, 0.5576, 0.4558], ["O", 0.3903, 0.0802, 0.6782], ["B", 0.5008, 0.3413, 0.7352], ["Mg", 0.3553, 0.6384, 0.7219], ["B", 0.7543, 0.5139, 0.9759], ["Mg", 0.0913, 0.5515, 0.8214], ["O", 0.6525, 0.6679, 0.6698], ["O", 0.9109, 0.9057, 0.0164], ["Mg", 0.2853, 0.6865, 0.4647], ["O", 0.8067, 0.6044, 0.0405], ["O", 0.7448, 0.8165, 0.1962], ["O", 0.7501, 0.1962, 0.8656], ["O", 0.7877, 0.3151, 0.3322], ["O", 0.2489, 0.2191, 0.8186], ["O", 0.0289, 0.7725, 0.5138], ["Mg", 0.4197, 0.8087, 0.1537], ["Mg", 0.1641, 0.3814, 0.4677], ["B", 0.4769, 0.8236, 0.8931], ["O", 0.3876, 0.1174, 0.0017], ["Mg", 0.6755, 0.9706, 0.1658], ["O", 0.1619, 0.3058, 0.0582], ["O", 0.9137, 0.88, 0.3755], ["Mg", 0.0124, 0.8352, 0.8994], ["Mg", 0.6539, 0.2046, 0.3311], ["O", 0.0429, 0.774, 0.1889], ["O", 0.4156, 0.0091, 0.4437], ["Mg", 0.6627, 0.8211, 0.7429], ["O", 0.1629, 0.9298, 0.9424], ["Mg", 0.596, 0.5613, 0.7776], ["O", 0.6936, 0.0373, 0.0025], ["Mg", 0.5224, 0.8992, 0.3779], ["Mg", 0.9786, 0.6429, 0.0803], ["Mg", 0.1016, 0.1602, 0.3214], ["Mg", 0.7719, 0.1464, 0.6824], ["Mg", 0.6669, 0.3499, 0.5493], ["O", 0.4126, 0.8036, 0.792], ["O", 0.437, 0.4513, 0.33], ["Mg", 0.1157, 0.9244, 0.2568], ["Mg", 0.0153, 0.1476, 0.5659], ["O", 0.3002, 0.2948, 0.4865], ["O", 0.0184, 0.0527, 0.1941], ["Mg", 0.204, 0.7193, 0.1818], ["Mg", 0.4178, 0.434, 0.5109], ["O", 0.3562, 0.1773, 0.2254], ["O", 0.4098, 0.8514, 0.9863], ["O", 0.6754, 0.5051, 0.2241], ["Mg", 0.3918, 0.1417, 0.8384], ["Mg", 0.7452, 0.349, 0.164], ["Mg", 0.9077, 0.8792, 0.1865], ["O", 0.2681, 0.9012, 0.1769], ["B", 0.9288, 0.7973, 0.4608], ["Mg", 0.8714, 0.6342, 0.8254], ["Mg", 0.1332, 0.8031, 0.6534], ["O", 0.2762, 0.8353, 0.5695], ["Mg", 0.041, 0.3513, 0.1535], ["O", 0.9753, 0.3867, 0.8497], ["O", 0.4068, 0.6033, 0.5603], ["Mg", 0.8906, 0.9274, 0.7169], ["O", 0.1556, 0.0919, 0.6239], ["O", 0.5119, 0.6595, 0.1351], ["Mg", 0.3124, 0.2561, 0.0841], ["O", 0.753, 0.0707, 0.2796], ["O", 0.5107, 0.9622, 0.2137], ["Mg", 0.8374, 0.0299, 0.434], ["O", 0.187, 0.0296, 0.3695], ["Mg", 0.6603, 0.3366, 0.8677], ["B", 0.6323, 0.9765, 0.5604], ["O", 0.9553, 0.1568, 0.4063], ["Mg", 0.1281, 0.0578, 0.7928], ["Mg", 0.9348, 0.3868, 0.6883], ["O", 0.0773, 0.5278, 0.1536], ["O", 0.879, 0.0443, 0.6033], ["O", 0.7411, 0.9983, 0.8058], ["Mg", 0.403, 0.2805, 0.3511], ["O", 0.6357, 0.0933, 0.5967], ["O", 0.2064, 0.4578, 0.8801], ["O", 0.6076, 0.3874, 0.7083], ["O", 0.0448, 0.9035, 0.7505], ["Mg", 0.2475, 0.7648, 0.9063], ["Mg", 0.7612, 0.4875, 0.3614], ["O", 0.0836, 0.338, 0.3172], ["O", 0.5723, 0.8902, 0.6192], ["O", 0.8284, 0.7349, 0.4903], ["O", 0.6793, 0.9465, 0.4556], ["O", 0.8123, 0.2983, 0.6045], ["Mg", 0.2709, 0.2239, 0.6485], ["Mg", 0.3366, 0.0202, 0.2927], ["O", 0.0169, 0.1441, 0.8965], ["O", 0.3891, 0.4182, 0.0533], ["Mg", 0.8858, 0.1689, 0.2449], ["Mg", 0.4093, 0.9062, 0.6559], ["Mg", 0.0613, 0.5177, 0.3198], ["Mg", 0.7617, 0.8742, 0.9429], ["O", 0.8935, 0.276, 0.1119], ["O", 0.5921, 0.8098, 0.8974], ["Mg", 0.2969, 0.9741, 0.0304], ["Mg", 0.4821, 0.1346, 0.5464], ["Mg", 0.4224, 0.5888, 0.0093], ["O", 0.5447, 0.2638, 0.4533], ["O", 0.0463, 0.3286, 0.5752], ["Mg", 0.5688, 0.6521, 0.5272], ["O", 0.0114, 0.6648, 0.9186], ["Mg", 0.0277, 0.0401, 0.0258], ["O", 0.8238, 0.793, 0.8028], ["Mg", 0.2491, 0.998, 0.5165], ["Mg", 0.0161, 0.5951, 0.5333], ["O", 0.2713, 0.6577, 0.0393], ["Mg", 0.5222, 0.4188, 0.1809], ["Mg", 0.734, 0.8019, 0.3693], ["O", 0.4946, 0.2878, 0.8413], ["O", 0.4064, 0.3569, 0.6733], ["Mg", 0.8993, 0.2596, 0.9415], ["O", 0.9218, 0.5099, 0.4154], ["O", 0.3289, 0.7153, 0.3012], ["Mg", 0.4649, 0.6207, 0.2977], ["O", 0.5731, 0.7344, 0.3813], ["Mg", 0.7856, 0.6046, 0.5907], ["Mg", 0.3534, 0.3951, 0.8656], ["Mg", 0.6789, 0.6573, 0.1504], ["O", 0.6709, 0.5117, 0.4973], ["O", 0.4449, 0.5539, 0.8426], ["B", 0.7237, 0.0775, 0.8962], ["O", 0.5902, 0.2578, 0.1851], ["O", 0.7133, 0.406, 0.0121], ["O", 0.1956, 0.6809, 0.7559], ["O", 0.9292, 0.5647, 0.6764], ["O", 0.7353, 0.5289, 0.8597], ["Mg", 0.918, 0.3268, 0.4464]]}, "run_times": ["r²SCAN and HSE06 on the channel's crystal in our DFT code (4 atoms): 11 s on 16 vCPUs (Intel Xeon).", "melt, quench and vibrations of the glass with PET-MAD, 6 runs (131 atoms): 2,729 to 3,323 s each on 4 vCPUs (AMD EPYC).", "r²SCAN relaxation of the glass in our DFT code, 6 runs (131 atoms): 112 to 210 s each on 16 vCPUs (AMD EPYC).", "levels of the glass in our DFT code, once with HSE06 and twice with dielectric-dependent PBE0, 6 runs (131 atoms): 301 to 661 s each on 16 vCPUs (AMD EPYC, Intel Xeon).", "melt and quench of the insulator on the channel with PET-MAD, 10 runs (308 atoms): 829 to 6,040 s each on 16 vCPUs (AMD EPYC, Intel Xeon).", "r²SCAN relaxation of the stack in our DFT code, 10 runs (398 atoms): 351 to 791 s each on 16 vCPUs (AMD EPYC, Intel Xeon)."]}